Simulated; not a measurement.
{"material": "amorphous SiO₂/largely crystalline HfO₂ with an oxide layer of 50% Tb and 50% Zr", "family": "dipole layers between amorphous silica and largely crystalline hafnia", "design": {"dopant": "Zr", "codopant": "Tb", "share": 50}, "added_cations_1e14_per_cm2": {"Tb": 3.63, "Zr": 3.63}, "method": "Learned potentials made this structure. NEP89 quenched the two films, and PET-MAD relaxed them, and then, with every mass set to 25 u, melted the middle of the stack at 5000 K, held it at 3200 K for 4.5 ps, cooled it to 1400 K in 9 ps and then to 100 K, and relaxed it. r²SCAN in our DFT code at 500 eV (PAW, Γ point, dipole correction) then relaxed it for up to 12 steps, towards 0.12 eV/Å. Atoms tagged 0 stayed where the potentials put them, and those tagged 2 moved as one body. The undoped stacks' and crystalline oxides' values were calculated beforehand in our DFT code, with the same PAW files. A threshold shift is the vacuum step of a blank, which is the same stack with a layer of HfO₂, less this stack's. The learned potential is poor for open 4f shells, so it melted Y in place of Tb, and only the DFT relaxation tells the two apart. There Tb is trivalent, with its 4f electrons held in the core, so their levels are left out of the gap.", "check_against_measurements": "This method missed its check: for six elements, differences between mean shifts were 0.32 V off, where 0.25 was allowed and predicting no change gives 0.44. That supports a large change's direction, and not its size. The other quantities are unchecked. No measured shift was compared for Tb. No measured shift was compared for Zr.", "limits": "There is no silicon channel, gate metal or fixed charge, and the layer was put at the interface by hand. The potentials have no explicit long-range electrostatics. PET-MAD's energies favour large dipoles more than r²SCAN's do, so it probably exaggerates differences between layers. The slab's free faces can set its gap. The melt's height is fixed by an assumed volume for each oxide, which the added thickness mostly repeats.", "note": "This is one small glass. Its step scatters from glass to glass by 0.6 to 1.2 V, depending on the layer, so only the mean of many is a prediction. A state's shares are as our DFT code divides it among the atoms, and another division would give other shares.", "caution": "Some of these results are doubtful; see the notes after them.", "zero_of_the_shifts": "The blank only adds HfO₂ to HfO₂, which should shift nothing, yet its vacuum step lies 0.26 ± 0.05 V from that of the stack with no layer, for an unknown cause. So the zero of these shifts is unsure by about that much, and those from the blank were mostly more negative than the measured ones.", "threshold_shift_of_all_cells_V": {"mean": -0.348, "standard_error": 0.06, "cells": 125, "mean_from_the_stack_with_no_layer": -0.085}, "r2SCAN": {"vacuum_step_hafnia_less_silica_eV": -0.666, "slab_gap_eV": 4.079, "highest_filled_state_shares": {"Si": 0.03, "O": 0.95, "Hf": 0.0, "Tb": 0.02, "Zr": 0.01}, "lowest_empty_state_shares": {"Si": 0.02, "O": 0.43, "Hf": 0.26, "Tb": 0.02, "Zr": 0.27}, "threshold_shift_V": -0.6, "largest_force_left_eV_per_angstrom": 0.628, "dopants": {"Tb": {"effective_coordination_number": 5.3, "oxygen_bond_angstrom": 2.281, "share_of_its_oxygens_on_Si": 0.4, "share_of_its_oxygens_on_Hf": 0.35}, "Zr": {"effective_coordination_number": 4.63, "oxygen_bond_angstrom": 2.053, "share_of_its_oxygens_on_Si": 0.12, "share_of_its_oxygens_on_Hf": 0.59}}, "Si_O_Si_bridges": 45, "oxygens_on_one_Si": 6, "O_O_bonds": 0}, "structure_from_the_learned_potentials": {"cell_angstrom": [10.5, 10.5, 29.0], "elements": "Si O Si O O O O O O Si O O Si O O O Si O O O Si O O O Si O O O O O Si O Si Si Si Si Si Si O O O O O Si Si O O O Si O O Si O Si Si O O Si O Si O O O O Si O O O O O Si O O O O Hf O O O O Hf O O Hf O Hf Hf O O O O O Hf O Hf O Hf O Hf Hf Hf O Hf O Hf O Hf O Hf O O Hf O O Hf O Hf O O O O O O Hf Hf Hf Hf O O O O Hf O O O O O O O O O Hf O O O Tb Zr Tb Zr O Tb Tb O O O Zr O O O O O O O O Zr O", "tags": "1101011001111011100000001111101011110001110010010010100110011011100100011222211212221212111121121112121222112221121122111211122112222222111122121111111111111111111111", "positions_angstrom": [[9.207, 4.73, 12.974], [8.744, 1.715, 12.886], [9.562, 9.841, 6.398], [10.389, 8.044, 11.622], [8.583, 8.67, 5.79], [10.468, 3.959, 12.128], [3.574, 1.662, 11.585], [3.155, 3.699, 7.953], [9.185, 4.072, 5.693], [3.653, 5.618, 11.365], [2.177, 0.078, 9.943], [1.058, 1.019, 12.185], [7.71, 7.563, 9.532], [2.905, 9.26, 7.685], [3.861, 8.593, 10.039], [6.152, 3.78, 9.911], [2.543, 9.164, 9.264], [1.441, 1.63, 7.388], [7.373, 2.01, 5.872], [2.531, 6.176, 7.403], [7.741, 3.559, 6.324], [5.068, 5.57, 7.682], [2.299, 7.861, 5.462], [6.284, 1.317, 8.144], [2.424, 0.552, 11.516], [1.285, 3.238, 9.744], [0.733, 5.767, 10.429], [5.135, 5.085, 11.848], [6.769, 0.088, 12.323], [8.574, 0.166, 7.414], [6.878, 9.05, 11.944], [7.752, 3.458, 7.979], [3.897, 8.488, 11.67], [6.936, 2.542, 9.137], [6.575, 4.937, 10.981], [7.33, 1.62, 12.162], [7.122, 0.737, 6.887], [2.515, 6.272, 5.785], [0.587, 4.054, 7.408], [3.005, 9.671, 12.286], [6.19, 2.522, 12.935], [3.565, 5.656, 9.774], [2.121, 0.061, 5.484], [1.067, 1.28, 5.819], [9.504, 7.872, 12.962], [4.037, 5.784, 5.308], [10.129, 0.573, 5.485], [1.316, 8.114, 9.449], [3.575, 5.255, 8.237], [0.416, 9.106, 6.909], [7.85, 4.713, 12.01], [7.108, 8.424, 6.488], [9.606, 6.279, 13.351], [5.492, 5.781, 6.122], [1.964, 9.177, 6.359], [7.368, 8.868, 10.412], [5.414, 8.407, 12.189], [1.657, 3.068, 8.125], [7.347, 8.009, 8.048], [1.091, 4.297, 10.971], [6.876, 6.3, 10.151], [6.373, 9.893, 6.329], [3.27, 7.013, 12.04], [2.554, 4.458, 11.817], [0.194, 7.291, 10.233], [0.985, 2.749, 5.11], [1.237, 5.369, 5.237], [7.533, 1.839, 10.485], [6.233, 7.219, 5.856], [6.572, 4.59, 5.796], [0.334, 4.105, 5.807], [7.92, 8.171, 12.811], [2.272, 9.195, 17.974], [2.359, 8.151, 22.069], [0.596, 3.218, 23.884], [4.108, 7.037, 22.356], [5.853, 5.631, 21.87], [0.654, 1.53, 20.195], [4.066, 1.488, 20.155], [7.612, 0.411, 23.821], [5.906, 0.14, 19.777], [4.104, 3.222, 23.883], [0.602, 0.409, 23.827], [4.102, 1.786, 22.358], [1.112, 5.114, 15.594], [0.608, 7.034, 22.363], [9.358, 5.376, 19.777], [7.6, 3.22, 23.88], [4.101, 4.212, 19.983], [7.579, 4.324, 19.625], [7.639, 9.472, 20.03], [5.452, 4.365, 17.88], [9.35, 4.37, 23.457], [7.814, 5.987, 15.994], [5.702, 5.559, 19.663], [2.346, 0.374, 21.872], [9.412, 0.142, 19.76], [0.561, 6.776, 20.215], [7.8, 2.752, 18.382], [2.35, 4.369, 23.458], [2.408, 0.028, 19.698], [5.852, 2.902, 22.062], [0.646, 7.95, 18.444], [4.1, 5.661, 23.824], [0.598, 1.784, 22.355], [4.114, 8.47, 23.884], [7.62, 8.06, 18.595], [0.644, 9.486, 19.924], [5.853, 4.371, 23.452], [7.607, 8.47, 23.882], [5.858, 8.154, 22.061], [4.267, 8.507, 17.599], [0.624, 4.213, 19.986], [9.351, 5.63, 21.877], [2.414, 5.409, 19.793], [2.543, 1.974, 14.441], [9.361, 9.622, 23.453], [9.361, 8.152, 22.069], [7.284, 2.685, 16.461], [9.363, 9.292, 18.091], [9.481, 1.583, 18.273], [0.612, 8.467, 23.89], [2.267, 1.42, 18.132], [4.17, 2.779, 18.472], [0.669, 2.807, 18.576], [7.603, 1.786, 22.351], [5.861, 9.619, 23.453], [7.604, 6.778, 20.222], [4.205, 9.513, 19.574], [5.855, 0.377, 21.87], [7.599, 5.663, 23.83], [7.608, 7.037, 22.357], [4.104, 0.411, 23.826], [2.349, 2.898, 22.072], [9.356, 0.377, 21.866], [2.344, 5.626, 21.874], [0.588, 0.624, 15.737], [5.992, 1.633, 18.414], [4.026, 6.707, 20.224], [0.051, 7.651, 16.432], [0.602, 5.659, 23.834], [2.359, 9.62, 23.458], [7.727, 1.521, 20.19], [9.35, 2.904, 22.064], [10.089, 8.841, 14.071], [4.083, 2.984, 13.121], [9.73, 5.712, 16.206], [6.294, 4.496, 15.788], [2.703, 0.862, 16.02], [9.282, 7.179, 9.463], [6.183, 0.673, 16.272], [0.127, 1.988, 13.763], [3.869, 7.051, 16.356], [9.631, 4.137, 17.868], [4.264, 2.092, 16.533], [9.776, 9.579, 15.876], [9.235, 4.052, 14.432], [4.204, 9.952, 16.128], [9.266, 6.698, 18.283], [6.204, 9.546, 17.892], [4.224, 4.524, 14.994], [5.845, 7.095, 18.314], [7.971, 10.166, 15.7], [2.022, 6.461, 18.132], [2.89, 5.323, 16.306], [2.433, 3.949, 18.004]]}, "structure_after_r2SCAN": {"cell_angstrom": [10.5, 10.5, 29.0], "elements": "Si O Si O O O O O O Si O O Si O O O Si O O O Si O O O Si O O O O O Si O Si Si Si Si Si Si O O O O O Si Si O O O Si O O Si O Si Si O O Si O Si O O O O Si O O O O O Si O O O O Hf O O O O Hf O O Hf O Hf Hf O O O O O Hf O Hf O Hf O Hf Hf Hf O Hf O Hf O Hf O Hf O O Hf O O Hf O Hf O O O O O O Hf Hf Hf Hf O O O O Hf O O O O O O O O O Hf O O O Tb Zr Tb Zr O Tb Tb O O O Zr O O O O O O O O Zr O", "tags": "1101011001111011100000001111101011110001110010010010100110011011100100011222211212221212111121121112121222112221121122111211122112222222111122121111111111111111111111", "positions_angstrom": [[9.181, 4.609, 12.703], [9.006, 1.56, 12.726], [9.562, 9.841, 6.398], [10.31, 7.821, 11.383], [8.583, 8.67, 5.79], [10.475, 3.857, 11.999], [3.776, 1.401, 11.165], [3.155, 3.699, 7.953], [9.185, 4.072, 5.693], [3.67, 5.571, 11.361], [2.006, -0.16, 9.94], [1.212, 1.154, 12.008], [7.758, 7.464, 9.465], [2.905, 9.26, 7.685], [3.842, 8.507, 10.043], [6.082, 3.683, 9.856], [2.515, 9.008, 9.229], [1.441, 1.63, 7.388], [7.373, 2.01, 5.872], [2.531, 6.176, 7.403], [7.741, 3.559, 6.324], [5.068, 5.57, 7.682], [2.299, 7.861, 5.462], [6.284, 1.317, 8.144], [2.489, 0.468, 11.376], [1.322, 3.099, 9.726], [0.78, 5.599, 10.282], [5.166, 5.017, 11.776], [6.921, 0.001, 12.353], [8.574, 0.166, 7.414], [7.029, 8.956, 11.925], [7.752, 3.458, 7.979], [3.961, 8.438, 11.671], [6.958, 2.5, 9.113], [6.537, 4.9, 10.825], [7.561, 1.52, 12.106], [7.122, 0.737, 6.887], [2.515, 6.272, 5.785], [0.587, 4.054, 7.408], [3.075, 9.637, 12.301], [6.488, 2.473, 12.938], [3.575, 5.653, 9.774], [2.121, 0.061, 5.484], [1.067, 1.28, 5.819], [9.65, 7.714, 12.838], [4.037, 5.784, 5.308], [10.129, 0.573, 5.485], [1.334, 7.899, 9.278], [3.575, 5.255, 8.237], [0.416, 9.106, 6.909], [7.888, 4.677, 11.722], [7.108, 8.424, 6.488], [9.665, 6.092, 13.235], [5.492, 5.781, 6.122], [1.964, 9.177, 6.359], [7.57, 8.749, 10.421], [5.518, 8.383, 12.115], [1.657, 3.068, 8.125], [7.347, 8.009, 8.048], [1.145, 4.175, 10.912], [6.794, 6.271, 10.022], [6.373, 9.893, 6.329], [3.347, 6.961, 12.076], [2.592, 4.375, 11.771], [0.189, 7.081, 10.023], [0.985, 2.749, 5.11], [1.237, 5.369, 5.237], [7.605, 1.802, 10.438], [6.233, 7.219, 5.856], [6.572, 4.59, 5.796], [0.334, 4.105, 5.807], [8.062, 8.091, 12.832], [2.469, 8.32, 17.277], [2.663, 7.09, 21.357], [0.9, 2.157, 23.172], [4.412, 5.976, 21.644], [6.157, 4.57, 21.158], [0.98, 0.516, 19.415], [4.39, 0.471, 19.476], [7.916, -0.65, 23.109], [6.222, -0.964, 19.049], [4.408, 2.161, 23.171], [0.906, -0.652, 23.115], [4.405, 0.726, 21.646], [1.137, 4.024, 14.961], [0.912, 5.974, 21.651], [9.697, 4.284, 19.08], [7.904, 2.159, 23.168], [4.411, 3.191, 19.254], [7.967, 3.239, 19.143], [7.881, 8.4, 19.204], [6.121, 3.208, 17.368], [9.654, 3.309, 22.745], [7.952, 5.586, 15.919], [6.027, 4.556, 19.002], [2.65, -0.687, 21.16], [9.618, -0.917, 19.088], [0.934, 5.721, 19.554], [8.02, 1.799, 17.734], [2.654, 3.308, 22.746], [2.7, -0.926, 19.003], [6.156, 1.841, 21.35], [0.944, 7.017, 17.875], [4.404, 4.6, 23.112], [0.902, 0.723, 21.643], [4.418, 7.409, 23.172], [7.773, 6.879, 17.634], [0.936, 8.486, 19.322], [6.157, 3.31, 22.74], [7.911, 7.409, 23.17], [6.162, 7.093, 21.349], [4.454, 7.632, 16.798], [0.954, 3.151, 19.18], [9.655, 4.569, 21.165], [2.709, 4.382, 19.084], [2.79, 1.678, 14.021], [9.665, 8.562, 22.741], [9.665, 7.091, 21.357], [7.635, 1.733, 15.765], [9.685, 8.269, 17.476], [9.707, 0.492, 17.576], [0.916, 7.406, 23.178], [2.742, 0.515, 17.46], [4.536, 1.784, 17.814], [0.93, 1.722, 17.752], [7.907, 0.725, 21.639], [6.164, 8.558, 22.741], [7.845, 5.735, 19.394], [4.474, 8.507, 18.807], [6.159, -0.684, 21.158], [7.903, 4.602, 23.118], [7.912, 5.976, 21.645], [4.408, -0.65, 23.114], [2.653, 1.837, 21.36], [9.66, -0.684, 21.154], [2.648, 4.565, 21.162], [0.898, 0.434, 15.518], [6.283, 0.53, 17.678], [4.302, 5.653, 19.568], [0.381, 6.889, 15.772], [0.906, 4.598, 23.122], [2.663, 8.559, 22.746], [7.98, 0.465, 19.502], [9.654, 1.844, 21.352], [10.571, 8.607, 13.76], [4.284, 2.718, 12.747], [9.953, 5.158, 15.615], [6.774, 3.622, 15.147], [3.058, 0.24, 15.313], [9.272, 6.92, 9.261], [6.471, -0.239, 15.534], [0.377, 1.972, 13.748], [3.834, 6.311, 15.518], [9.813, 3.092, 17.21], [4.699, 1.286, 15.792], [10.213, 9.156, 15.643], [8.946, 3.888, 14.118], [4.402, 9.162, 15.396], [9.733, 5.718, 17.678], [6.459, 8.463, 17.022], [4.601, 3.886, 14.656], [5.905, 6.067, 17.621], [8.449, 9.501, 15.21], [2.331, 5.526, 17.454], [2.997, 4.51, 15.666], [2.793, 3.022, 17.24]]}, "notes_on_the_results": {"known_limit": "Where our DFT code holds a lanthanide's 4f shell in the core, it uses pslibrary's PAW files with an added f projector. That projector was set by agreement with VASP, so a repeat in VASP isn't wholly independent. "}, "run_times": ["melt and quench of 2 cells with the learned potential PET-MAD, 64 runs (166 atoms): 2,493 to 5,575 s each on 4 vCPUs (AMD EPYC, Intel Xeon).", "r²SCAN relaxation in our DFT code, 127 runs (166 atoms): 112 to 939 s each on 16 vCPUs (AMD EPYC, Intel Xeon).", "HSE06 single point in our DFT code, 4 runs (166 atoms): 434 to 899 s each on 16 vCPUs (AMD EPYC, Intel Xeon)."]}